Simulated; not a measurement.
{"layers_of": "Cp", "formula": "C5H5", "series": "Only the coverage changes.", "abbreviations": {"Cp": "cyclopentadienyl, C5H5"}, "face": "C49-TiSi₂(021)", "about": "Part of a network of reactions for the thermal atomic layer deposition of TiSi2 on itself. The slab was cut from the crystal at rev-vdW-DF2's lattice (a = 3.537, b = 13.585, c = 3.572 Å), and is 8.6 Å thick, with its lowest 56% of atoms held and Si outermost. In rev-vdW-DF2 it had the lowest surface energy, by only 0.1%, of 34 endings of 9 low-index faces that aren't polar, each in its smallest cell, at chemical potentials midway between those of the film's equilibria with its two neighbouring solids. In rev-vdW-DF2's tests of this slab with Cl, CO and an adatom, a finer k-mesh than the energies' moved an energy of adsorption by up to 0.010 eV (0.7%), a wider cell (where the site was the same) by 0.01 eV (0.8%), and more held layers by 0.04 eV (3.3%), where the percentages are of those energies' mean size. By rev-vdW-DF2's static energies this ending would take up more Si even at the film's Si-poor limit, so a lone fragment here binds to a face that would probably be partly covered. The solid TiSi2 of a cycle's reactions is the usual form, against which this one's static energy is -0.015 eV an atom in rev-vdW-DF2. The film is taken to be this form of the crystal, though it may grow in another, or be amorphous.", "method": "Plane-wave PAW DFT in our DFT code. rev-vdW-DF2 made the structures and vibrations, from starts that learned potentials proposed, and r²SCAN+rVV10, optB88-vdW and RPBE are single points on those structures. optB88-vdW is close kin to rev-vdW-DF2, so their agreement shows little. RPBE has no dispersion, so it binds large fragments too weakly, to the slab and to each other. A star marks what is adsorbed. Energies are electronic, with no zero-point energy unless they say so. PET-MAD ran with D3 dispersion. The slab is Ti42Si84, with its lowest 70 atoms held, in a cell of 1.90 nm² by 27.5 Å, with a dipole correction. Its k-mesh is 2×2 shifted for structures and 2×2 shifted for energies, which are extrapolated from a Gaussian smearing of 0.2 eV. Each energy had a search for lower electronic states. rev-vdW-DF2's also tested for a magnet, and the other methods have spin only where it found one. Each layer is the lowest that was found with every copy whole and touching the slab, and with no atom of the slab over about 1.8 Å from its site. It has to repeat with the cell, so an order that doesn't fit is missed. Copies may not come within bonding distance, of about 1.25 single bonds, except by metal, Si or B atoms, or as bare P. Nothing here tests a layer against breaking up, or against a compound of the film. The cell holds only a few copies, and some counts can't pack evenly in it. So where the binding jumps, and by how much, depends on the cell as well as on the ligand. ", "known_errors": ["Against 9 binding energies of H, O and small molecules on Ru, Rh and Ir, derived from measurements, the mean absolute error was 0.33 eV (29% of the mean size) in rev-vdW-DF2, 0.49 (43%) in r²SCAN+rVV10, 0.33 (29%) in optB88-vdW and 0.29 (25%) in RPBE. In rev-vdW-DF2, all of them were too strong. RPBE's error is mostly that of NH₃ and two alkanes, which it binds too weakly or not at all. In rev-vdW-DF2, 7 differences between them of over 0.2 eV (0.61 on average) were 25% off, and 100% had the right sign. So rev-vdW-DF2 missed our pass mark (0.2 eV and 25%, with differences under 50% off and 85% right in sign). Trends between faces are barely tested. No measured case had a halogen, a precursor or a large ligand, or was on Mo or a compound.", "Against the 7 densest layers seen in vacuum on Ru and Rh, the mean absolute error was 0.10 of a layer (17% of the mean size) in rev-vdW-DF2, 0.14 (23%) in r²SCAN+rVV10, 0.10 (17%) in optB88-vdW and 0.08 (14%) in RPBE. Ours end where one more molecule binds by under 30 kT, partly at assumed temperatures, and Cl's and Br's were 56% and 31% too dense in rev-vdW-DF2, though slow sticking may limit the measured ones. Against 2 measured falls of binding with coverage on Ru, the mean absolute error was 0.18 eV (41% of the mean size) in rev-vdW-DF2, 0.15 (34%) in r²SCAN+rVV10, 0.18 (40%) in optB88-vdW and 0.07 (16%) in RPBE. So rev-vdW-DF2 met our pass mark (20% in the layers, and 0.2 eV and 50% in the falls). No measured case was of a large ligand, or on Mo or a compound.", "For 42 random fragments and faces, a search twice as long from another seed differed by 0.010 eV a copy on average over 216 counts (4% of their mean change with coverage), and 0.24 at worst, where no atom of the slab had moved by over 0.8 Å. Where one had, it was 0.037 eV a copy on average over 69 counts (11% of their mean change with coverage), and 0.23 at worst.", "In 54 random cases with no spin in the narrower cells, VASP's r²SCAN+rVV10 gave the changes in a copy's mean energy with coverage within 0.011 eV of this program's on average (2.4% of their mean size), and 0.05 eV at worst."], "search": "At each count the learned potential PET-MAD began 64 to 96 relaxations, of ordered and random arrangements and of changes to the lowest. Another learned potential also ranked the lowest, with short anneals. DFT relaxed up to 5 of each count, and a lower one may exist.", "reaction": "5 CH4(g) → (Cp)* + 7.5 H2(g)", "how_to_read": "A further copy's energy is the mean for those added since the row before. Structures have z from the clean slab's highest atom, and leave out H. Distances between copies leave out H.", "clean_face_in_rev-vdW-DF2": {"sides_Å": [[14.57, 0.0], [-6.48, 13.05]], "repeats_of_its_smallest_cell": 7, "work_function_eV": 4.95, "highest_atoms_Å": "Si -0.21 9.73 -2.32; Si -3.21 11.60 -2.32; Si 0.26 0.41 -2.32; Si 11.82 2.28 -2.32; Si 2.80 7.87 -2.32; Si 8.81 4.14 -2.32; Si 5.80 6.01 -2.32; Si 1.49 12.48 -1.83; Si 4.97 1.30 -1.83; Si 1.96 3.16 -1.82; Si -1.05 5.03 -1.83; Si 4.50 10.62 -1.83; Si 10.51 6.89 -1.82; Si 7.51 8.75 -1.83; Ti 9.35 1.66 -1.30; Ti 6.34 3.52 -1.30; Ti 3.34 5.38 -1.30; Ti 0.33 7.25 -1.30; Ti 5.88 12.84 -1.30; Ti -2.67 9.11 -1.30; Ti 8.88 10.98 -1.30; Ti 2.03 9.99 -1.03; Ti -0.97 11.86 -1.03; Ti 2.50 0.67 -1.03; Ti -0.51 2.54 -1.03; Ti 5.04 8.13 -1.03; Ti 11.05 4.40 -1.03; Ti 8.05 6.26 -1.03; Si 3.37 12.16 -0.28; Si 6.84 0.97 -0.28; Si 3.84 2.84 -0.28; Si 0.83 4.70 -0.28; Si 6.38 10.29 -0.28; Si -2.17 6.56 -0.28; Si 9.39 8.43 -0.28; Si 11.68 2.06 0.00; Si 8.68 3.92 0.00; Si 5.67 5.79 0.00; Si 2.66 7.65 0.00; Si 0.12 0.20 0.00; Si -0.34 9.51 0.00; Si -3.35 11.38 0.00"}, "layers": [{"copies": 1, "per_nm²": 0.5, "each_further_copy_eV": {"rev-vdW-DF2": 5.28, "r²SCAN+rVV10": 5.97, "optB88-vdW": 5.24, "RPBE": 6.79, "range": "1.55 eV, 27% of their mean size (0.73 eV without RPBE)", "signs": "agree"}, "in_rev-vdW-DF2": {"copies_by_their_bonds": {"C to 1 Si": 1}, "bonds_to_the_slab_Å": {"C–Si": "1.97"}, "mean_bader_charge_e": -0.6, "work_function_eV": 4.65, "largest_move_of_a_slab_atom_Å": 0.26, "structure_Å": "C 2.46 9.98 2.08; C 2.06 11.20 1.57; C 3.24 12.11 1.56; C 4.32 11.31 2.15; C 3.86 10.05 2.43"}}, {"copies": 2, "per_nm²": 1.1, "each_further_copy_eV": {"rev-vdW-DF2": 5.28, "r²SCAN+rVV10": 5.97, "optB88-vdW": 5.24, "RPBE": 6.81, "range": "1.57 eV, 27% of their mean size (0.73 eV without RPBE)", "signs": "agree"}, "mean_of_all_copies_eV": {"rev-vdW-DF2": 5.28, "r²SCAN+rVV10": 5.97, "optB88-vdW": 5.24, "RPBE": 6.8}, "in_rev-vdW-DF2": {"copies_by_their_bonds": {"C to 1 Si": 2}, "bonds_to_the_slab_Å": {"C–Si": "1.96"}, "to_the_nearest_other_copy_Å": "5.84", "mean_bader_charge_e": -0.63, "work_function_eV": 4.4, "largest_move_of_a_slab_atom_Å": 0.28, "structure_Å": "C -3.10 4.38 2.06; C -1.70 4.45 2.42; C -1.23 5.71 2.14; C -2.31 6.51 1.54; C -3.50 5.61 1.56; C 5.30 -0.83 2.06; C 4.74 0.46 2.42; C 5.66 1.43 2.14; C 6.86 0.82 1.55; C 6.58 -0.64 1.56"}}, {"copies": 3, "per_nm²": 1.6, "each_further_copy_eV": {"rev-vdW-DF2": 5.35, "r²SCAN+rVV10": 6.05, "optB88-vdW": 5.31, "RPBE": 6.89, "range": "1.58 eV, 27% of their mean size (0.74 eV without RPBE)", "signs": "agree"}, "mean_of_all_copies_eV": {"rev-vdW-DF2": 5.31, "r²SCAN+rVV10": 5.99, "optB88-vdW": 5.26, "RPBE": 6.83}, "in_rev-vdW-DF2": {"copies_by_their_bonds": {"C to 1 Si": 3}, "bonds_to_the_slab_Å": {"C–Si": "1.97"}, "to_the_nearest_other_copy_Å": "5.04 to 5.83", "mean_bader_charge_e": -0.63, "work_function_eV": 4.21, "largest_move_of_a_slab_atom_Å": 0.29, "structure_Å": "C 1.83 10.36 2.06; C 1.27 11.64 2.42; C 2.19 12.62 2.14; C 3.39 12.01 1.54; C 3.11 10.55 1.56; C 7.86 6.64 2.09; C 7.31 7.91 2.45; C 8.22 8.90 2.17; C 9.41 8.29 1.56; C 9.13 6.83 1.57; C 1.31 2.59 2.41; C -0.09 2.52 2.06; C -0.48 3.75 1.56; C 0.70 4.65 1.54; C 1.78 3.85 2.14"}}, {"copies": 4, "per_nm²": 2.1, "each_further_copy_eV": {"rev-vdW-DF2": 5.64, "r²SCAN+rVV10": 6.36, "optB88-vdW": 5.56, "RPBE": 7.27, "range": "1.71 eV, 28% of their mean size (0.80 eV without RPBE)", "signs": "agree"}, "mean_of_all_copies_eV": {"rev-vdW-DF2": 5.39, "r²SCAN+rVV10": 6.08, "optB88-vdW": 5.34, "RPBE": 6.94}, "in_rev-vdW-DF2": {"copies_by_their_bonds": {"C to 1 Si": 4}, "bonds_to_the_slab_Å": {"C–Si": "1.97 to 1.99"}, "to_the_nearest_other_copy_Å": "3.43 to 4.78", "mean_bader_charge_e": -0.63, "work_function_eV": 4.08, "largest_move_of_a_slab_atom_Å": 0.32, "structure_Å": "C 8.91 6.91 1.61; C 7.64 6.79 2.15; C 7.14 8.11 2.47; C 8.10 9.03 2.15; C 9.26 8.35 1.55; C 1.87 10.35 2.07; C 1.30 11.62 2.44; C 2.21 12.61 2.16; C 3.40 12.01 1.55; C 3.14 10.55 1.56; C 2.34 1.01 2.08; C 1.77 2.28 2.45; C 2.67 3.27 2.16; C 3.87 2.68 1.54; C 3.60 1.22 1.56; C -1.66 4.33 2.37; C -0.63 5.27 2.73; C -0.98 6.51 2.27; C -2.27 6.41 1.56; C -2.66 4.99 1.71"}}, {"copies": 5, "per_nm²": 2.6, "each_further_copy_eV": {"rev-vdW-DF2": 5.68, "r²SCAN+rVV10": 6.36, "optB88-vdW": 5.74, "RPBE": 7.59, "range": "1.91 eV, 30% of their mean size (0.68 eV without RPBE)", "signs": "agree"}, "mean_of_all_copies_eV": {"rev-vdW-DF2": 5.45, "r²SCAN+rVV10": 6.14, "optB88-vdW": 5.42, "RPBE": 7.07}, "in_rev-vdW-DF2": {"copies_by_their_bonds": {"C to 1 Si": 3, "C to 1 Si (×3)": 1, "C to 1 Si (×2); C to 1 Si and 2 Ti; C to 1 Ti (×2)": 1}, "bonds_to_the_slab_Å": {"C–Si": "1.93 to 2.14", "C–Ti": "2.17 to 2.64"}, "to_the_nearest_other_copy_Å": "3.15 to 3.65", "mean_bader_charge_e": -1.13, "work_function_eV": 4.01, "largest_move_of_a_slab_atom_Å": 0.49, "structure_Å": "C -0.02 5.23 2.32; C 1.01 4.51 1.55; C 0.58 3.09 1.60; C -0.61 3.02 2.28; C -0.96 4.34 2.75; C 5.17 10.73 2.13; C 4.23 9.77 2.40; C 4.77 8.48 2.04; C 6.05 8.65 1.54; C 6.36 10.10 1.54; C 9.48 2.05 2.49; C 9.90 0.77 2.33; C 8.97 -0.04 1.50; C 7.72 0.91 1.35; C 8.23 2.32 1.76; C 9.99 7.54 1.25; C 11.34 6.74 1.25; C 10.96 5.28 1.04; C 9.47 5.13 1.08; C 8.86 6.51 1.08; C -4.77 10.97 2.57; C -5.29 12.15 3.04; C -4.27 13.17 2.97; C -3.13 12.61 2.47; C -3.40 11.20 2.12"}}, {"copies": 6, "per_nm²": 3.2, "each_further_copy_eV": {"rev-vdW-DF2": 5.59, "r²SCAN+rVV10": 6.28, "optB88-vdW": 5.32, "RPBE": 6.53, "range": "1.21 eV, 20% of their mean size (0.96 eV without RPBE)", "signs": "agree"}, "mean_of_all_copies_eV": {"rev-vdW-DF2": 5.47, "r²SCAN+rVV10": 6.16, "optB88-vdW": 5.4, "RPBE": 6.98}, "in_rev-vdW-DF2": {"copies_by_their_bonds": {"C to 1 Si": 5, "C to 1 Si (×3)": 1}, "bonds_to_the_slab_Å": {"C–Si": "1.95 to 2.11"}, "to_the_nearest_other_copy_Å": "3.29 to 3.56", "mean_bader_charge_e": -0.75, "work_function_eV": 4.22, "largest_move_of_a_slab_atom_Å": 0.34, "structure_Å": "C 9.22 9.30 2.96; C 8.35 8.86 2.00; C 8.95 7.70 1.30; C 10.21 7.44 2.04; C 10.36 8.42 2.99; C 7.37 1.36 3.02; C 7.61 0.46 2.01; C 6.34 0.24 1.26; C 5.34 1.02 2.02; C 5.97 1.69 3.03; C 1.00 2.43 2.36; C 0.05 3.18 1.70; C 0.58 4.55 1.53; C 1.88 4.54 2.20; C 2.13 3.27 2.66; C 1.69 9.05 3.07; C 0.96 7.80 3.10; C -0.29 8.00 2.57; C -0.40 9.40 2.12; C 0.88 10.02 2.53; C 6.66 5.16 2.74; C 7.00 6.20 3.56; C 5.95 7.19 3.52; C 4.96 6.76 2.68; C 5.37 5.46 2.09; C 6.16 13.26 2.43; C 6.57 11.97 2.24; C 5.58 11.18 1.46; C 4.35 12.15 1.35; C 4.89 13.55 1.76"}}, {"copies": 7, "per_nm²": 3.7, "each_further_copy_eV": {"rev-vdW-DF2": 5.85, "r²SCAN+rVV10": 6.67, "optB88-vdW": 5.61, "RPBE": 7.21, "range": "1.60 eV, 25% of their mean size (1.06 eV without RPBE)", "signs": "agree"}, "mean_of_all_copies_eV": {"rev-vdW-DF2": 5.53, "r²SCAN+rVV10": 6.24, "optB88-vdW": 5.43, "RPBE": 7.01}, "in_rev-vdW-DF2": {"copies_by_their_bonds": {"C to 1 Si": 7}, "bonds_to_the_slab_Å": {"C–Si": "1.97 to 2.00"}, "to_the_nearest_other_copy_Å": "3.27 to 3.33", "mean_bader_charge_e": -0.61, "work_function_eV": 4.33, "largest_move_of_a_slab_atom_Å": 0.3, "structure_Å": "C -3.72 6.43 2.01; C -3.19 6.96 3.14; C -1.78 6.66 3.20; C -1.43 5.91 2.11; C -2.64 5.75 1.24; C 6.07 10.97 3.07; C 5.25 10.64 2.03; C 5.88 9.53 1.26; C 7.10 9.20 2.04; C 7.21 10.08 3.08; C 0.99 11.80 2.17; C 1.87 12.81 2.69; C 1.39 14.05 2.35; C 0.18 13.88 1.55; C -0.06 12.43 1.52; C -2.26 11.19 3.61; C -2.83 10.35 2.69; C -3.94 11.07 2.02; C -3.99 12.38 2.69; C -2.97 12.45 3.60; C 13.12 2.41 3.59; C 11.95 3.28 3.66; C 11.00 2.82 2.80; C 11.53 1.63 2.08; C 12.87 1.42 2.68; C 4.49 3.42 2.43; C 3.73 4.10 3.33; C 2.33 3.79 3.11; C 2.22 2.92 2.06; C 3.59 2.61 1.54; C 3.76 7.35 2.76; C 3.59 8.31 3.72; C 2.21 8.74 3.71; C 1.53 8.05 2.75; C 2.47 7.15 2.05"}}, {"copies": 8, "per_nm²": 4.2, "each_further_copy_eV": {"rev-vdW-DF2": 6.18, "r²SCAN+rVV10": 6.8, "optB88-vdW": 6.04, "RPBE": 8.2, "range": "2.16 eV, 32% of their mean size (0.76 eV without RPBE)", "signs": "agree"}, "mean_of_all_copies_eV": {"rev-vdW-DF2": 5.61, "r²SCAN+rVV10": 6.31, "optB88-vdW": 5.51, "RPBE": 7.16}, "in_rev-vdW-DF2": {"copies_by_their_bonds": {"C to 1 Si": 7, "C to 1 Si; C to 1 Ti": 1}, "bonds_to_the_slab_Å": {"C–Si": "1.96 to 2.00", "C–Ti": "2.56"}, "to_the_nearest_other_copy_Å": "3.12 to 3.36", "mean_bader_charge_e": -0.62, "work_function_eV": 4.18, "largest_move_of_a_slab_atom_Å": 0.75, "structure_Å": "C 6.37 5.06 2.85; C 5.93 6.02 1.83; C 7.18 6.67 1.38; C 8.25 6.09 2.04; C 7.74 5.09 2.95; C -2.92 7.18 2.10; C -1.97 7.42 3.06; C -0.99 6.37 3.03; C -1.31 5.48 2.04; C -2.53 5.95 1.34; C 5.49 11.19 3.07; C 4.88 10.61 2.00; C 5.85 9.71 1.32; C 7.07 9.79 2.18; C 6.84 10.70 3.17; C 1.88 12.60 3.01; C 1.81 14.02 3.30; C 0.94 14.61 2.43; C 0.37 13.58 1.52; C 1.06 12.33 1.95; C -2.28 12.20 3.54; C -2.20 11.13 2.69; C -3.53 10.91 2.06; C -4.40 11.92 2.70; C -3.65 12.69 3.55; C 12.92 2.41 3.67; C 11.76 3.28 3.67; C 10.87 2.83 2.73; C 11.45 1.65 2.05; C 12.74 1.43 2.74; C 4.15 2.54 2.48; C 3.47 3.15 3.49; C 2.07 3.24 3.13; C 1.89 2.69 1.90; C 3.20 2.23 1.36; C 2.78 6.53 2.73; C 3.27 7.18 3.82; C 2.74 8.54 3.83; C 1.94 8.71 2.74; C 1.94 7.46 1.95"}}, {"copies": 9, "per_nm²": 4.7, "each_further_copy_eV": {"rev-vdW-DF2": 7.3, "r²SCAN+rVV10": 8.14, "optB88-vdW": 7.3, "RPBE": 9.5, "range": "2.20 eV, 27% of their mean size (0.84 eV without RPBE)", "signs": "agree"}, "mean_of_all_copies_eV": {"rev-vdW-DF2": 5.8, "r²SCAN+rVV10": 6.51, "optB88-vdW": 5.71, "RPBE": 7.42}, "in_rev-vdW-DF2": {"copies_by_their_bonds": {"C to 1 Si": 6, "C to 1 Si; H to 1 Ti": 2, "C to 1 Si (×2); C to 1 Si and 1 Ti; C to 1 Ti (×2)": 1}, "bonds_to_the_slab_Å": {"C–Si": "1.94 to 2.05", "C–Ti": "2.17 to 2.59", "H–Ti": "2.11 to 2.13"}, "to_the_nearest_other_copy_Å": "3.03 to 3.35", "mean_bader_charge_e": -0.79, "work_function_eV": 4.26, "largest_move_of_a_slab_atom_Å": 0.57, "structure_Å": "C 4.09 10.82 2.00; C 2.92 11.33 1.24; C 2.32 12.35 2.15; C 3.09 12.43 3.28; C 4.18 11.50 3.18; C 7.91 8.44 2.24; C 9.22 8.21 1.55; C 9.77 7.00 2.25; C 8.95 6.69 3.30; C 7.80 7.56 3.27; C -6.60 12.78 2.08; C -6.24 13.90 2.98; C -5.26 13.49 3.84; C -4.96 12.10 3.57; C -5.74 11.66 2.54; C 6.65 4.35 2.61; C 6.14 3.63 3.65; C 7.09 2.60 4.01; C 8.17 2.69 3.18; C 7.98 3.81 2.23; C 0.30 5.13 3.26; C 1.43 4.23 3.24; C 1.43 3.54 2.06; C 0.27 3.98 1.24; C -0.41 4.99 2.10; C -1.43 10.46 3.75; C -0.30 10.22 3.02; C -0.55 9.06 2.12; C -1.92 8.64 2.45; C -2.44 9.47 3.40; C 5.80 1.18 1.22; C 4.43 1.94 1.21; C 3.34 0.88 1.05; C 4.00 -0.47 1.01; C 5.49 -0.28 0.95; C 11.17 2.22 2.01; C 11.83 1.67 3.21; C 12.09 2.68 4.09; C 11.64 3.93 3.52; C 11.08 3.68 2.30; C 3.62 6.19 2.48; C 4.31 6.70 3.54; C 3.75 8.00 3.88; C 2.72 8.27 3.03; C 2.57 7.16 2.06"}}, {"copies": 10, "per_nm²": 5.3, "each_further_copy_eV": {"rev-vdW-DF2": 7.34, "r²SCAN+rVV10": 8.04, "optB88-vdW": 7.5, "RPBE": 10.12, "range": "2.78 eV, 34% of their mean size (0.70 eV without RPBE)", "signs": "agree"}, "mean_of_all_copies_eV": {"rev-vdW-DF2": 5.95, "r²SCAN+rVV10": 6.66, "optB88-vdW": 5.89, "RPBE": 7.69}, "in_rev-vdW-DF2": {"copies_by_their_bonds": {"C to 1 Si": 6, "C to 1 Si; H to 1 Ti": 2, "C to 1 Si (×2); C to 1 Si and 1 Ti (×2); C to 1 Ti": 1, "C to 1 Si (×2); C to 1 Si and 1 Ti; C to 1 Si and 2 Ti; C to 1 Ti": 1}, "bonds_to_the_slab_Å": {"C–Si": "1.93 to 2.39", "C–Ti": "2.16 to 2.64", "H–Ti": "2.07 to 2.14"}, "to_the_nearest_other_copy_Å": "2.93 to 3.20", "mean_bader_charge_e": -0.96, "work_function_eV": 4.12, "largest_move_of_a_slab_atom_Å": 0.51, "structure_Å": "C -3.33 5.45 2.27; C -2.31 5.47 1.21; C -1.04 5.70 1.97; C -1.33 5.80 3.30; C -2.74 5.61 3.49; C 8.87 3.02 3.22; C 9.01 3.83 4.31; C 8.46 5.13 3.99; C 7.97 5.10 2.72; C 8.18 3.75 2.14; C 0.80 1.63 0.89; C 0.38 3.08 0.86; C 1.59 3.93 1.18; C 2.82 3.00 1.18; C 2.31 1.59 0.91; C 4.80 8.91 1.06; C 3.30 8.96 0.90; C 2.84 10.39 0.92; C 4.04 11.24 1.25; C 5.31 10.35 1.22; C -3.59 12.20 3.16; C -3.94 11.21 2.10; C -5.41 11.17 2.14; C -5.88 12.05 3.08; C -4.74 12.68 3.72; C 7.53 -0.11 2.18; C 7.25 0.47 3.37; C 5.97 1.12 3.30; C 5.45 0.93 2.05; C 6.40 0.13 1.24; C 9.27 8.50 3.56; C 10.01 8.10 2.49; C 9.10 7.82 1.35; C 7.76 8.14 1.89; C 7.87 8.53 3.19; C 3.62 6.16 2.81; C 4.93 5.62 2.35; C 5.11 4.42 3.21; C 4.05 4.29 4.06; C 3.13 5.38 3.82; C 1.15 8.98 3.81; C 0.66 8.29 2.73; C -0.47 9.05 2.14; C -0.60 10.23 3.01; C 0.37 10.19 3.98; C 11.05 0.89 2.72; C 11.76 0.37 3.76; C 12.87 1.27 4.03; C 12.86 2.29 3.12; C 11.70 2.11 2.21"}}], "denser_layers": "With 11 copies PET-MAD's relaxations left no such layer: two copies came within bonding distance (49 starts); a copy rose out of contact with the slab (10 starts); one of the slab's atoms left its site (5 starts). DFT didn't try that count. So the last row is where the search ended, and a real layer may saturate before or after it.", "whether_the_methods_agree_on_further_copies": {"margin_eV": 0.05, "on_each_member's_sign": {"agree": 10, "disagree": 0}, "on_each_pair's_order": {"agree": 37, "disagree": 6, "too_close_to_tell": 2}}, "run_times": ["a search for a fragment's layers with the learned potential PET-MAD (266 atoms): 11,402 s on 16 vCPUs (Intel Xeon).", "anneals by molecular dynamics, and relaxations with a learned potential, and not DFT, 10 runs (136 to 226 atoms): 111 to 194 s each on one shared H100.", "relaxations with a learned potential, and not DFT, 10 runs (136 to 226 atoms): 2 to 5 s each on one shared H100.", "rev-vdW-DF2 relaxation of a slab in our DFT code, 42 runs (126 to 226 atoms): 64 to 2,908 s each on 16 vCPUs (AMD EPYC, Intel Xeon).", "rev-vdW-DF2 single point on a slab in our DFT code, with a search for lower electronic states, 12 runs (126 to 226 atoms): 142 to 728 s each on 16 vCPUs (AMD EPYC, Intel Xeon).", "r²SCAN+rVV10 single point on a slab in our DFT code, with a search for lower electronic states, 11 runs (126 to 226 atoms): 157 to 680 s each on 16 vCPUs (AMD EPYC, Intel Xeon).", "optB88-vdW single point on a slab in our DFT code, with a search for lower electronic states, 11 runs (126 to 226 atoms): 54 to 204 s each on 16 vCPUs (AMD EPYC, Intel Xeon).", "RPBE single point on a slab in our DFT code, with a search for lower electronic states, 11 runs (126 to 226 atoms): 38 to 153 s each on 16 vCPUs (AMD EPYC, Intel Xeon)."]}